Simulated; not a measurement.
{"formula": "CsSmMnSe3", "space_group": "Cmcm", "property": "magnetic ground state among collinear orders", "method": {"name": "r²SCAN+rVV10", "program": "our DFT code", "known_error": "On insulators without a U in our tests, it told rightly whether a magnet has a net moment or is an antiferromagnet in 124 of 135, missed measured ordered moments by 0.4 μB on average, and gave an order to 9 of 22 that really have none. Its competing phases and elements may have used one too. Put on one zero, their energies agreed within 0.13 meV per atom in nine of ten, but about one magnetic run in fifty ended in another state."}, "notes": ["The moments are spins alone, and a site's is that within a sphere whose radius is about 0.4 of its atom's shortest bond.", "Sm is calculated as trivalent, with its 4f electrons held in the core, so their moment and levels are left out. Its PAW file is pslibrary's, regenerated with an added f projector that was set by agreement with VASP.", "Sm's empty 4f level may really lie below the conduction band, and narrow the gap.", "Without a U, the gap in r²SCAN+rVV10 of a compound with moments on an open d shell can be several times too narrow."], "caution": "Some of these results are doubtful; see the notes after them.", "values": {"magnetic_order_without_4f_moments": "antiferromagnetic", "kind_of_order_is_decided_in_this_method": true, "net_moment_without_4f_moments_μB_per_formula_unit": 0.0, "site_moments_without_4f_moments_μB": {"Mn": [4.14, -4.14]}, "list_of_orders": [{"order": "the ground state's order (spins opposed in all of the Mn–Mn pairs at 4.25 Å, none at 5.75 Å and half at 8.14 Å)", "energy_meV_per_magnetic_atom": -62}, {"order": "spins opposed in all of the Mn–Mn pairs at 4.25 Å, half at 5.75 Å and half at 8.14 Å", "energy_meV_per_magnetic_atom": -52}, {"order": "spins opposed in all of the Mn–Mn pairs at 4.25 Å, all at 5.75 Å and half at 8.14 Å", "energy_meV_per_magnetic_atom": -43}, {"order": "spins opposed in none of the Mn–Mn pairs at 4.25 Å, all at 5.75 Å and none at 8.14 Å", "energy_meV_per_magnetic_atom": -35}, {"order": "parallel spins", "energy_meV_per_magnetic_atom": 0}]}, "structure": {"cell": {"a": 4.231, "b": 15.733, "c": 11.189}, "sites": [["Cs", "4c", 0, 0.2606, 0.25], ["Sm", "4a", 0, 0, 0], ["Mn", "4c", 0, 0.5403, 0.25], ["Se", "4c", 0, 0.947, 0.25], ["Se", "8f", 0, 0.3786, 0.5593]], "relaxed_in": "r²SCAN+rVV10", "starting_structure": "a measured one from the Crystallography Open Database"}, "ground_state": {"method": "r²SCAN+rVV10", "program": "our DFT code", "energy_above_hull_meV_per_atom": 0}, "notes_on_the_results": {"notes": ["By their coarse meshes of k-points, the list's energies can be several meV off.", "Spins are opposed in all of the Mn–Mn pairs at 4.23 Å and in none at 5.74 Å. The spins form alternating (110) layers, 4.1 Å apart.", "This is the lowest state found from nine collinear starts. The list's distances and energies, per Mn, are from rougher runs with fewer k-points, on the structure relaxed from parallel spins. With the two compared states relaxed and with the full k-points, this state lies 63 meV per Mn below parallel spins. The list leaves out further states, from −34 up."]}}